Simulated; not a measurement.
{"title": "Ge in place of Si, by its depth in Cl-covered Si(001)-2×1", "sort": "surface segregation", "process": "epitaxy on Si from the vapour, or its doping, pretreatment or contamination", "equation": "Ge (deep) + Si (shallow) → Ge (shallow) + Si (deep)", "surface": "Cl-covered Si(001)-2×1: rows of dimers, eight to a cell. Each dangling bond bears Cl.", "series": [{"series": "surface segregation, as the cover changes (dopant: Ge; crystal: Si; face: (001)-2×1)", "what_changes": "the cover", "here": "Cl"}, {"series": "surface segregation, as the dopant changes (crystal: Si; face: (001)-2×1; cover: Cl)", "what_changes": "the dopant", "here": "Ge"}, {"series": "surface segregation, as the face changes (dopant: Ge; crystal: Si; cover: Cl)", "what_changes": "the face", "here": "(001)-2×1"}], "method": {"slab": "The slab has 14 atomic layers, and was built at the bulk's r²SCAN+rVV10 lattice constants. Its lowest two layers are held, as is the underside's ending of H. The top's reconstruction and cover were chosen, and weren't tested against others. The dopant was relaxed from the lattice's sites. No other form, such as an interstitial, was searched for. For this record DFT relaxed all but the 64 held atoms of the slab's 272 (GeSi₂₂₃H₃₂Cl₁₆), in a periodic cell of 15.37 by 15.37 Å at 90° (2.36 nm²) that is 32.5 Å high.", "dft": "Plane-wave PAW DFT in our DFT code, with a cutoff of 510 eV (around which the plane waves fade out), the single k-point (0.25, 0.25), Gaussian smearing of 0.02 eV and a dipole correction. Structures were converged on r²SCAN+rVV10's own forces, to 0.03 eV/Å unless a doubt says otherwise, by our optimiser, in which a learned potential only chooses the next point. Each energy is then a single point with a search for lower electronic states, magnetic ones included. The values in HSE06-D3(BJ), rev-vdW-DF2, RPBE and ωB97M-V are such single points on r²SCAN+rVV10's structures, and not those methods' own minima or saddles. RPBE has no dispersion term, so can put a state that dispersion binds, as it does a large adsorbed molecule, far too high.", "search": "Each slab was relaxed by DFT from the built lattice, with no search for rebuilt forms, so a lower form may exist."}, "known_errors": ["This sort of step missed our check against measurements. Against 6 measured segregation enthalpies on Si(001) and Ge(001), r²SCAN+rVV10 was off by 0.29 eV on average (53% of their mean size), and too low in 4. On the same structures the error was 0.30 eV (53%) in HSE06-D3(BJ), 0.26 eV (47%) in rev-vdW-DF2, 0.28 eV (51%) in RPBE. Of 9 differences over 0.3 eV between those cases, r²SCAN+rVV10 had the right sign in 8, and was off by 0.39 eV (72%) on average. The references are all one laboratory's, from growth that may not have reached equilibrium, and no compound was checked.", "On our structures, mostly of non-metals, VASP's single points repeated 133 of r²SCAN+rVV10's barriers to 0.008 eV on average (1% of their mean size), and 159 reaction energies to 0.012 eV (1%). A finer k-mesh moved such values by under 0.01 eV on average (under 1%), and by 0.17 eV at most.", "Segregation energies can depend more on the k-mesh than that average, where the dopant gives a carrier. A dopant can also give its carrier to the surface's own states, and its energy then needn't have levelled off by the deep reference's layer.", "Energies are electronic ones, extrapolated to no smearing, with no zero-point, thermal or entropy terms and no spin–orbit coupling. They hold for this slab and coverage, and the slab's size wasn't varied for this case."], "values": [{"quantity": "segregation energy to the top atomic layer", "definition": "The neutral slab's energy with the Ge atom there, less that with it in the ninth atomic layer, so it's negative where the shallower site is favoured. There is one Ge atom to 236 Å² of the face, so neither state is the dilute bulk's. In a covered site the Ge atom starts bonded to that site's Cl.", "eV": {"r²SCAN+rVV10": 0.32, "HSE06-D3(BJ)": 0.31, "rev-vdW-DF2": 0.28, "RPBE": 0.26, "ωB97M-V": 0.36}, "agreement": "The slab's 4 methods with dispersion agree on the sign, and span 0.08 eV, or 25% of r²SCAN+rVV10's value. RPBE, without dispersion, has the same sign as r²SCAN+rVV10."}, {"quantity": "segregation energy to the second atomic layer", "definition": "As for the value before, at this site.", "eV": {"r²SCAN+rVV10": -0.03, "HSE06-D3(BJ)": -0.03, "rev-vdW-DF2": -0.04, "RPBE": -0.03, "ωB97M-V": -0.03}, "agreement": "The slab's 4 methods with dispersion agree on the sign, and span 0.01 eV."}, {"quantity": "segregation energy to the third atomic layer (between the dimer rows)", "definition": "As for the value before, at this site.", "eV": {"r²SCAN+rVV10": -0.02, "HSE06-D3(BJ)": -0.03, "rev-vdW-DF2": -0.03, "RPBE": -0.03, "ωB97M-V": -0.03}, "agreement": "The slab's 4 methods with dispersion agree on the sign, and span 0.01 eV."}, {"quantity": "segregation energy to the third atomic layer (under a dimer row)", "definition": "As for the value before, at this site.", "eV": {"r²SCAN+rVV10": 0.02, "HSE06-D3(BJ)": 0.03, "rev-vdW-DF2": 0.01, "RPBE": 0.02, "ωB97M-V": 0.02}, "agreement": "The slab's 4 methods with dispersion agree on the sign, and span 0.02 eV."}, {"quantity": "segregation energy to the fourth atomic layer (between the dimer rows)", "definition": "As for the value before, at this site.", "eV": {"r²SCAN+rVV10": -0.03, "HSE06-D3(BJ)": -0.03, "rev-vdW-DF2": -0.04, "RPBE": -0.04, "ωB97M-V": -0.03}, "agreement": "The slab's 4 methods with dispersion agree on the sign, and span 0.01 eV."}, {"quantity": "segregation energy to the fourth atomic layer (under a dimer row)", "definition": "As for the value before, at this site.", "eV": {"r²SCAN+rVV10": 0.03, "HSE06-D3(BJ)": 0.04, "rev-vdW-DF2": 0.04, "RPBE": 0.04, "ωB97M-V": 0.03}, "agreement": "The slab's 4 methods with dispersion agree on the sign, and span 0.01 eV."}, {"quantity": "segregation energy to the sixth atomic layer", "definition": "As for the value before, at this site.", "eV": {"r²SCAN+rVV10": 0.0, "HSE06-D3(BJ)": 0.0, "rev-vdW-DF2": 0.0, "RPBE": 0.0, "ωB97M-V": 0.0}, "agreement": "The slab's 4 methods with dispersion span 0.00 eV."}], "states": {"about": "All of these are r²SCAN+rVV10's, unless a key names another method. An atom's number is its place in the cell, and a bonded neighbour is any atom within about 1.3 times the sum of the covalent radii, which at a saddle can be a mere contact. Bader's charges are left out where their basins were doubtful, and on a slab with covalent bonds between like atoms, where their signs can mislead. Löwdin's are on another scale, and are too positive by the electrons that their orbitals miss, as their mean shows. A slab's gap and edges are those of the whole thin slab at its k-points, surface states and underside included, so they aren't the material's own. Those points omit Γ, so they can overstate even the slab's gap, and serve only to compare states. The dipole is the whole cell's, and is positive where its positive end is on top.", "each": [{"state": "Ge in the top atomic layer", "formula": "GeSi₂₂₃H₃₂Cl₁₆", "forms_relaxed_by_dft": 1, "bonded_neighbours_Å": {"Ge11": "Cl271 2.16, Si23 2.40, Si27 2.40, Si12 2.46"}, "loewdin_charges_e": {"Ge11": 0.25, "mean of all atoms": 0.04}, "gap_eV": {"r²SCAN+rVV10": 1.3, "HSE06-D3(BJ)": 1.73}, "band_edges_from_the_vacuum_eV": {"r²SCAN+rVV10": {"highest_filled": -6.11, "lowest_empty": -4.8}, "HSE06-D3(BJ)": {"highest_filled": -6.42, "lowest_empty": -4.69}}, "dipole_e_Å": -1.24, "positions_Å": "Ge11 8.42 7.69 24.50; Si12 10.87 7.69 24.51; Si23 7.77 5.73 23.27; Si27 7.77 9.65 23.27; Cl271 7.68 7.69 26.53"}, {"state": "Ge in the second atomic layer", "formula": "GeSi₂₂₃H₃₂Cl₁₆", "forms_relaxed_by_dft": 1, "bonded_neighbours_Å": {"Ge23": "Si11 2.39, Si7 2.39, Si39 2.40, Si38 2.40"}, "loewdin_charges_e": {"Ge23": -0.12, "mean of all atoms": 0.04}, "gap_eV": {"r²SCAN+rVV10": 1.31, "HSE06-D3(BJ)": 1.73}, "band_edges_from_the_vacuum_eV": {"r²SCAN+rVV10": {"highest_filled": -6.06, "lowest_empty": -4.76}, "HSE06-D3(BJ)": {"highest_filled": -6.38, "lowest_empty": -4.65}}, "dipole_e_Å": -1.18, "positions_Å": "Si7 8.42 3.81 24.52; Si11 8.42 7.72 24.52; Ge23 7.77 5.77 23.31; Si38 5.74 5.77 22.02; Si39 9.62 5.77 21.79"}, {"state": "Ge in the third atomic layer (between the dimer rows)", "formula": "GeSi₂₂₃H₃₂Cl₁₆", "forms_relaxed_by_dft": 1, "bonded_neighbours_Å": {"Ge38": "Si23 2.40, Si22 2.40, Si54 2.41, Si58 2.41"}, "loewdin_charges_e": {"Ge38": -0.07, "mean of all atoms": 0.04}, "gap_eV": {"r²SCAN+rVV10": 1.31, "HSE06-D3(BJ)": 1.73}, "band_edges_from_the_vacuum_eV": {"r²SCAN+rVV10": {"highest_filled": -6.07, "lowest_empty": -4.76}, "HSE06-D3(BJ)": {"highest_filled": -6.38, "lowest_empty": -4.65}}, "dipole_e_Å": -1.18, "positions_Å": "Si22 3.72 5.77 23.31; Si23 7.81 5.77 23.31; Ge38 5.77 5.77 22.05; Si54 5.77 3.82 20.63; Si58 5.77 7.71 20.63"}, {"state": "Ge in the third atomic layer (under a dimer row)", "formula": "GeSi₂₂₃H₃₂Cl₁₆", "forms_relaxed_by_dft": 1, "bonded_neighbours_Å": {"Ge39": "Si55 2.37, Si59 2.37, Si24 2.40, Si23 2.40"}, "loewdin_charges_e": {"Ge39": -0.09, "mean of all atoms": 0.04}, "gap_eV": {"r²SCAN+rVV10": 1.31, "HSE06-D3(BJ)": 1.73}, "band_edges_from_the_vacuum_eV": {"r²SCAN+rVV10": {"highest_filled": -6.07, "lowest_empty": -4.76}, "HSE06-D3(BJ)": {"highest_filled": -6.39, "lowest_empty": -4.66}}, "dipole_e_Å": -1.19, "positions_Å": "Si23 7.76 5.77 23.32; Si24 11.46 5.77 23.32; Ge39 9.61 5.77 21.79; Si55 9.61 3.81 20.45; Si59 9.61 7.72 20.45"}, {"state": "Ge in the fourth atomic layer (between the dimer rows)", "formula": "GeSi₂₂₃H₃₂Cl₁₆", "forms_relaxed_by_dft": 1, "bonded_neighbours_Å": {"Ge58": "Si74 2.41, Si75 2.41, Si42 2.41, Si38 2.41"}, "loewdin_charges_e": {"Ge58": -0.07, "mean of all atoms": 0.04}, "gap_eV": {"r²SCAN+rVV10": 1.31, "HSE06-D3(BJ)": 1.73}, "band_edges_from_the_vacuum_eV": {"r²SCAN+rVV10": {"highest_filled": -6.07, "lowest_empty": -4.76}, "HSE06-D3(BJ)": {"highest_filled": -6.38, "lowest_empty": -4.66}}, "dipole_e_Å": -1.18, "positions_Å": "Si38 5.77 5.74 22.06; Si42 5.77 9.64 22.07; Ge58 5.77 7.69 20.65; Si74 3.86 7.69 19.18; Si75 7.67 7.69 19.18"}, {"state": "Ge in the fourth atomic layer (under a dimer row)", "formula": "GeSi₂₂₃H₃₂Cl₁₆", "forms_relaxed_by_dft": 1, "bonded_neighbours_Å": {"Ge59": "Si39 2.37, Si43 2.37, Si75 2.37, Si76 2.37"}, "loewdin_charges_e": {"Ge59": -0.08, "mean of all atoms": 0.04}, "gap_eV": {"r²SCAN+rVV10": 1.3, "HSE06-D3(BJ)": 1.73}, "band_edges_from_the_vacuum_eV": {"r²SCAN+rVV10": {"highest_filled": -6.07, "lowest_empty": -4.77}, "HSE06-D3(BJ)": {"highest_filled": -6.38, "lowest_empty": -4.66}}, "dipole_e_Å": -1.19, "positions_Å": "Si39 9.61 5.74 21.81; Si43 9.61 9.64 21.81; Ge59 9.61 7.69 20.46; Si75 7.61 7.69 19.18; Si76 11.60 7.69 19.18"}, {"state": "Ge in the sixth atomic layer", "formula": "GeSi₂₂₃H₃₂Cl₁₆", "forms_relaxed_by_dft": 1, "bonded_neighbours_Å": {"Ge87": "Si102 2.38, Si75 2.39, Si71 2.39, Si103 2.40"}, "loewdin_charges_e": {"Ge87": -0.08, "mean of all atoms": 0.04}, "gap_eV": {"r²SCAN+rVV10": 1.31, "HSE06-D3(BJ)": 1.73}, "band_edges_from_the_vacuum_eV": {"r²SCAN+rVV10": {"highest_filled": -6.07, "lowest_empty": -4.76}, "HSE06-D3(BJ)": {"highest_filled": -6.38, "lowest_empty": -4.65}}, "dipole_e_Å": -1.18, "positions_Å": "Si71 7.64 3.82 19.22; Si75 7.64 7.71 19.22; Ge87 7.66 5.77 17.84; Si102 5.74 5.77 16.43; Si103 9.64 5.77 16.49"}, {"state": "Ge in the ninth atomic layer", "formula": "GeSi₂₂₃H₃₂Cl₁₆", "forms_relaxed_by_dft": 1, "bonded_neighbours_Å": {"Ge139": "Si122 2.38, Si151 2.39, Si155 2.39, Si123 2.39"}, "loewdin_charges_e": {"Ge139": -0.08, "mean of all atoms": 0.04}, "gap_eV": {"r²SCAN+rVV10": 1.31, "HSE06-D3(BJ)": 1.73}, "band_edges_from_the_vacuum_eV": {"r²SCAN+rVV10": {"highest_filled": -6.07, "lowest_empty": -4.76}, "HSE06-D3(BJ)": {"highest_filled": -6.38, "lowest_empty": -4.65}}, "dipole_e_Å": -1.18, "positions_Å": "Si122 5.74 7.69 15.12; Si123 9.64 7.69 15.16; Ge139 7.70 7.69 13.76; Si151 7.69 5.74 12.38; Si155 7.69 9.64 12.38"}]}, "run_times": ["r²SCAN+rVV10 relaxation in our DFT code, with the learned potential PET-MAD choosing the steps, 8 runs (272 atoms): 113 to 157 s each on 16 vCPUs (AMD EPYC).", "r²SCAN+rVV10 single point in our DFT code, with a search for lower electronic states, 8 runs (272 atoms): 248 to 402 s each on 16 vCPUs (AMD EPYC).", "rev-vdW-DF2 single point in our DFT code, with a search for lower electronic states, 8 runs (272 atoms): 176 to 247 s each on 16 vCPUs (AMD EPYC).", "RPBE single point in our DFT code, with a search for lower electronic states, 8 runs (272 atoms): 136 to 208 s each on 16 vCPUs (AMD EPYC, Intel Xeon).", "HSE06-D3(BJ) single point in our DFT code, with a search for lower electronic states, 7 runs (272 atoms): 34 to 37 s each on one H200.", "ωB97M-V single point in our DFT code, with a search for lower electronic states, 8 runs (272 atoms): 139 to 146 s each on one H200.", "HSE06-D3(BJ) single point in our DFT code, with a search for lower electronic states (272 atoms): 42 s on one H100."]}